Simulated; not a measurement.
{"title": "Selective deposition: a molecule's loss from a full layer of hexyne [3-hexyne] on bare Co(0001), by H₂ [hydrogen]", "notation": "A star marks what is bound to the surface. Where an atom or a bond is called the face's, it may be the layer's.", "scope": "Only a few sorts of loss were searched, and “the by-product” is whatever leaves the layer. The co-reactant has to react within the layer. Any that splits elsewhere on the metal and diffuses in is left out. No other isomer of what leaves was searched.", "series": [{"series": "Selective deposition: a molecule's loss from a layer of hexyne [3-hexyne] on each surface, by H₂ [hydrogen]", "what_changes": "the surface"}, {"series": "Selective deposition: a molecule's loss from a layer of each inhibitor on bare Co(0001), by H₂ [hydrogen]", "what_changes": "the inhibitor"}, {"series": "Selective deposition: a molecule's loss from a layer of hexyne [3-hexyne] on bare Co(0001), by each co-reactant", "what_changes": "the co-reactant"}], "method": {"slab": "The slab was cut from the bulk crystal, with 4 atomic layers. The lowest 2 are held at the bulk's places. Its pattern was then repeated in a wider cell. It carries a layer of C₆H₉ from hexyne, held by C–Co bonds (hexyne → C₆H₉* + ½ H₂), with 5 in the cell, or 3.4 per nm². Learned potentials proposed that packing, and it's full by our own criterion. For each sort of loss up to three molecules were tried, from the half that the potential finds better held (or the nearest pairs, for a disulfide), and the easiest is given. A weaker one may go sooner, and the last ones later. For this record DFT relaxed all but the 56 held atoms of the slab's 187 (Co₁₁₂C₃₀H₄₅), in a periodic cell of 13.03 by 13.03 Å at 120° (1.47 nm²) that is 27.5 Å high.", "dft": "Plane-wave PAW DFT in our DFT code, with a cutoff of 510 eV (around which the plane waves fade out), a 2×2 mesh of k-points shifted from Γ by 0.5 and 0.5 of a step, Gaussian smearing of 0.2 eV and a dipole correction. Each gas is one molecule in a box, at the same cutoff. Structures were converged on r²SCAN+rVV10's own forces, to 0.03 eV/Å unless a doubt says otherwise, by our optimiser, in which a learned potential only chooses the next point. Each energy is then a single point with a search for lower electronic states, magnetic ones included. That search keeps the slab's magnetic order.", "search_for_poses": "The bound state is the lowest unreacted one that the searches for reactions met, so only places near the reacting sites were tried.", "search_for_reactions": "The sorts of reaction were chosen by rule, from the molecule's groups and the face's sites. Each was searched with the potential PET-OMat (PET-OMat-S 1.0, learned from PBE with spin), with D3(BJ) added, from many docked starts at a few sites of each kind, by climbing from half-made bonds and by driving them. DFT followed the likeliest paths of the likeliest sorts, going by their tops and by how firmly their products are held. A product is its own path's, and a lower one may lie at another site. A saddle has a negative curvature in DFT, and was followed down on both sides. No barrier was searched for between the gas, the bound state and a path's own start. A lower path, or another reaction altogether, may exist.", "warnings": "The optimiser's points go through the program's interface for dynamics, which can warn of a trajectory's energy whenever the search jumps to an unrelated structure. A real change of electronic state at a given structure shows against its single point, and is then listed as a doubt.", "states": "All of these are r²SCAN+rVV10's, unless a key names another method. An atom's number is its place in the cell, and a bonded neighbour is any atom within about 1.3 times the sum of the covalent radii, which at a saddle can be a mere contact. Energies count from the surface before the step, with any arriving gas far away. An imaginary wavenumber is from DFT's curvature along a direction that the optimiser's model gave, so its size is a lower limit. Atoms' moments are Hirshfeld's. Where a molecule has no bound empty level, its LUMO is a state of its box. The dipole is the whole cell's, and is positive where its positive end is on top. Lists of vibrations hold the other atoms still, and so can give a smaller imaginary one. Positions are those of the molecule and the atoms that hold it, with the vacuum along +z."}, "known_errors": ["This method's transition states missed our check against measurements: r²SCAN+rVV10 put 18 of 19, mostly of small molecules on silicon and metals, lower against the gas than experiments do, and was off by 0.38 eV on average (76% of their mean size, or 3.7 decades in a rate at 250 °C), and rev-vdW-DF2 by 0.30 eV (59%). A second check judged r²SCAN+rVV10's mean errors by pass marks that we fixed beforehand. Its measurements are mostly of small molecules, and its desorptions mostly of weakly bound ones, near 200 K. The 55 free-energy barriers to desorption from metals were 22% off, mostly too high, which passes, but is no better than guessing one value for all (rev-vdW-DF2 was 30% off, mostly too low, and misses). Without Au and Ag r²SCAN+rVV10's error is 32%, which would miss. The 31 on bare oxides and graphite were 18% off, which passes (rev-vdW-DF2 was 29% off, and misses). The 20 prefactors of desorption were 1.5 decades off, mostly too high, which only just passes, but is no better than guessing one value for all. The 16 free-energy barriers to a first reaction on metals were 26% off, mostly too low, which misses (rev-vdW-DF2 was 26% off, mostly too low, and misses). The 14 free-energy barriers to a layer's decomposition on metals were 51% off, mostly too high, which misses, and is no better than guessing one value for all (rev-vdW-DF2 was 50% off, and misses). The worst was four times too high, in a perfect layer that left its fragments no free site, and 3 more layers gave no value. The 10 chances that a precursor reacts at a collision were 4.2 decades off, too high in 8, which misses, and is no better than guessing one value for all (rev-vdW-DF2 was 4.0 decades off, too high in 8, and misses). About half of those references are our estimates from the dose that saturates a face, whereas the calculation is for its best site. The 12 chances that H₂ or CH₄ reacts at a collision with a metal were 1.6 decades off, too high in 12, which passes (rev-vdW-DF2 was 1.0 decades off, too high in 10, and passes). The 43 full layers' densities were 27% off, which misses. On metals the outcome was right for 42 of 43 molecules that react on heating, and 18 of 27 that leave whole, which misses. Another 5 of its slowest cases hadn't ended. No rate was checked for a precursor of Mo, Ru or Hf, on a native oxide, or for any precursor on a layer.", "Four cases with cobalt's spin, three of them on its oxide, were repeated in VASP as r²SCAN+rVV10 single points. Of their 14 energies, 12 agree within 0.03 eV (by 1% of their mean size, on average). The other two are 0.4 and 1.1 eV higher in VASP (32% and 24%), which kept another spin in the first, and probably another electronic state in the second. Two repeats on the metal didn't finish.", "Outside the rates, energies are electronic ones, extrapolated to no smearing, with no zero-point, thermal or entropy terms and no spin–orbit coupling. They hold for this slab and coverage, and the slab's size wasn't varied for this case.", "The layer is one small, perfect patch, and its neighbours' rearranging adds noise to every energy. A molecule beside a gap, a step or an earlier loss may go much sooner. One that has made further bonds to the face or to its neighbours, which this layer leaves out, may go much later.", "These are calculated steps on ideal slabs, and no forecast of whether or where a film grows, even where the methods agree. A rule that we built on such steps called 22 of 50 published cases of selective deposition rightly (44%), where always saying “no selectivity” gets 25."], "doubts": ["Some of these results are doubtful; see the notes after them."], "binding": {"value": {"quantity": "adsorption energy, which is negative where it binds. With its sign turned it's the barrier to desorption, if none lies in the way of adsorption"}, "held_by": "no bond or hydrogen bond, going by distances", "shortest_distances_Å": {"its H to the face's H": 2.65}, "states": {"the surface alone": {"bonded_neighbours_Å": {"H135": "C128 1.09", "H151": "C143 1.09"}, "bader_charges_e": {"H135": -0.01, "H151": -0.02}, "moments_muB": {"cell": 197.43, "H135": 0.0, "H151": 0.0}, "work_function_eV": 3.3, "cell's_moment_by_method_muB": {"r²SCAN+rVV10": 197.4, "rev-vdW-DF2": 178.7, "optB88-vdW": 177.7, "RPBE": 181.8}, "dipole_e_Å": 1.5}, "the free molecule": {"bonded_neighbours_Å": {"H188": "H189 0.74"}, "bader_charges_e": {"H188": 0.0}, "homo_lumo_gap_eV": {"r²SCAN+rVV10": 10.91}}, "the bound molecule": {"bonded_neighbours_Å": {"H135": "C128 1.09", "H151": "C143 1.09", "H188": "H189 0.74"}, "bader_charges_e": {"H135": -0.01, "H151": -0.02, "H188": 0.0, "sum over the atoms from the gas": 0.0}, "moments_muB": {"cell": 197.44, "H135": 0.0, "H151": 0.0, "H188": 0.0}, "work_function_eV": 3.3, "dipole_e_Å": 1.5}}, "vibrations": {"method": "r²SCAN+rVV10, harmonic, with imaginary wavenumbers written as negative", "moving_atoms": "H2", "zero_point_energy_less_the_reactants_eV": 0.03, "wavenumbers_per_cm": [4399, 168, 133, 117, 112, 59]}, "positions_Å": "C128 3.73 10.40 16.10; H135 3.93 11.43 16.36; C143 1.28 16.37 16.09; H151 1.53 15.76 16.96; H188 2.40 13.26 17.53; H189 2.61 13.19 18.25"}, "reactions": [{"sort": "the group's replacement by the co-reactant", "equation": "C₆H₉* + H₂ → hexyne + H*", "reacting_bonds": {"where_the_path's_search_began": "at a Co atom bonded to nine Co, for the first molecule that was tried", "bonds_to_form": ["H189–C177"], "bonds_to_break": ["H188–H189"], "pairs_that_the_search_drew_together": ["H188–Co87"], "bonds_free_to_break_or_stay": ["C175–Co91", "C175–Co95", "C175–Co96", "C176–Co90", "C176–Co91", "C176–Co95", "C177–Co90"]}, "outcome": "One saddle was found on the path. Another proposed path has a saddle 0.15 eV lower in r²SCAN+rVV10, but was passed over, as its product was poorer or its other stages higher or not found. The product has a lower form, which a learned potential found and DFT relaxed, and the way to it wasn't calculated.", "doubts": ["Some of these results are doubtful; see the notes after them."], "values": [{"quantity": "energy of the highest saddle, from the reactants apart", "eV": {"r²SCAN+rVV10": -0.26, "optB88-vdW": -0.16, "rev-vdW-DF2": -0.29, "RPBE": 0.12}}, {"quantity": "largest rise to a saddle on the path itself", "definition": "The energy of the saddle less that of the path's start.", "eV": {"r²SCAN+rVV10": 0.27, "optB88-vdW": 0.29, "rev-vdW-DF2": 0.26, "RPBE": 0.25}, "agreement": "The slab's 3 methods with dispersion span 0.03 eV, or 11% of r²SCAN+rVV10's value."}, {"quantity": "reaction energy with all the products on the surface, from the reactants apart", "eV": {"r²SCAN+rVV10": -0.97, "optB88-vdW": -0.75, "rev-vdW-DF2": -0.78, "RPBE": -0.57}}, {"quantity": "reaction energy with the by-product in the gas, from the reactants apart", "eV": {"r²SCAN+rVV10": 0.91, "optB88-vdW": 0.96, "rev-vdW-DF2": 0.93, "RPBE": -1.45}}, {"quantity": "the same, with the product in its settled form", "eV": {"r²SCAN+rVV10": 0.75, "optB88-vdW": 0.9, "rev-vdW-DF2": 0.87, "RPBE": -1.53}}, {"quantity": "desorption energy of the by-product, which includes the surface's relaxation afterwards, with no barrier searched for"}], "states": [{"state": "the path's start", "is": "a minimum", "energy_eV": -0.53, "lengths_Å": {"H189–C177": 2.3, "H188–H189": 2.45, "H188–Co87": 1.7, "C175–Co95": 2.06, "C175–Co96": 1.99, "C176–Co90": 1.98, "C176–Co91": 2.04, "C176–Co95": 2.11, "C177–Co90": 2.07}, "bonded_neighbours_Å": {"Co87": "H188 1.70, 9 Co at 2.36 to 2.53", "Co90": "H189 1.62, C176 1.98, C177 2.07, 9 Co at 2.47 to 2.60", "Co91": "C176 2.04, C175 2.20, 9 Co at 2.41 to 2.56", "Co95": "C175 2.06, C176 2.11, 9 Co at 2.37 to 2.56", "Co96": "C175 1.99, 9 Co at 2.41 to 2.52", "C175": "C176 1.37, C174 1.52, Co96 1.99, Co95 2.06, Co91 2.20", "C176": "C175 1.37, C177 1.41, Co90 1.98, Co91 2.04, Co95 2.11", "C177": "H184 1.09, C176 1.41, C178 1.50, Co90 2.07", "H188": "Co109 1.65, Co87 1.70, Co86 1.74", "H189": "Co90 1.62, Co86 1.70, Co89 1.72"}, "bader_charges_e": {"Co87": 0.11, "Co90": 0.26, "Co91": 0.18, "Co95": 0.21, "Co96": 0.17, "C175": -0.37, "C176": -0.49, "C177": -0.07, "H188": -0.32, "H189": -0.3, "sum over the atoms from the gas": -0.62}, "moments_muB": {"cell": 197.73, "Co87": 1.81, "Co90": 1.32, "Co91": 1.69, "Co95": 1.71, "Co96": 1.72, "C175": -0.01, "C176": -0.03, "C177": -0.07, "H188": 0.0, "H189": 0.0}, "work_function_eV": 3.3, "dipole_e_Å": 1.5, "other_bonds_since_the_reactants": "Co86–H188, Co86–H189, Co89–H189, Co90–H189 and Co109–H188 formed"}, {"state": "the saddle", "is": "a saddle", "energy_eV": -0.26, "lengths_Å": {"H189–C177": 1.62, "H188–H189": 2.44, "H188–Co87": 1.7, "C175–Co91": 2.18, "C175–Co95": 2.05, "C175–Co96": 2.02, "C176–Co90": 1.96, "C176–Co91": 2.03, "C176–Co95": 2.1, "C177–Co90": 2.11}, "angles_deg": {"H188–H189–C177": 99, "Co90–C177–H189": 47}, "imaginary_wavenumber_per_cm": 994, "bonded_neighbours_Å": {"Co87": "H188 1.70, 9 Co at 2.36 to 2.53", "Co90": "H189 1.56, C176 1.96, C177 2.11, 9 Co at 2.46 to 2.51", "Co91": "C176 2.03, C175 2.18, 9 Co at 2.41 to 2.57", "Co95": "C175 2.05, C176 2.10, 9 Co at 2.37 to 2.57", "Co96": "C175 2.02, 9 Co at 2.41 to 2.52", "C175": "C176 1.37, C174 1.52, Co96 2.02, Co95 2.05, Co91 2.18", "C176": "C175 1.37, C177 1.44, Co90 1.96, Co91 2.03, Co95 2.10", "C177": "H184 1.09, C176 1.44, C178 1.51, Co90 2.11", "H188": "Co109 1.65, Co87 1.70, Co86 1.75", "H189": "Co90 1.56"}, "bader_charges_e": {"Co87": 0.1, "Co90": 0.17, "Co91": 0.18, "Co95": 0.22, "Co96": 0.18, "C175": -0.37, "C176": -0.48, "C177": -0.06, "H188": -0.33, "H189": -0.13}, "moments_muB": {"cell": 197.76, "Co87": 1.8, "Co90": 1.29, "Co91": 1.65, "Co95": 1.69, "Co96": 1.75, "C175": -0.01, "C176": -0.03, "C177": -0.04, "H188": 0.0, "H189": 0.0}, "work_function_eV": 3.25, "dipole_e_Å": 1.54, "other_bonds_since_the_reactants": "Co86–H188 and Co109–H188 formed"}, {"state": "the path's end", "is": "a minimum", "energy_eV": -0.97, "lengths_Å": {"H188–H189": 2.99, "H188–Co87": 1.69, "C175–Co91": 2.15, "C175–Co95": 2.04, "C175–Co96": 2.05, "C176–Co90": 2.09, "C176–Co91": 2.02, "C176–Co95": 2.11, "C177–Co90": 2.63}, "bonded_neighbours_Å": {"Co87": "H188 1.69, 9 Co at 2.38 to 2.49", "Co90": "C176 2.09, 9 Co at 2.41 to 2.50", "Co91": "C176 2.02, C175 2.15, 9 Co at 2.42 to 2.54", "Co95": "C175 2.04, C176 2.11, 9 Co at 2.40 to 2.54", "Co96": "C175 2.05, 9 Co at 2.40 to 2.52", "C175": "C176 1.37, C174 1.52, Co95 2.04, Co96 2.05, Co91 2.15", "C176": "C175 1.37, C177 1.52, Co91 2.02, Co90 2.09, Co95 2.11", "C177": "H184 1.09, H189 1.10, C176 1.52, C178 1.53", "H188": "Co87 1.69, Co109 1.70, Co86 1.75", "H189": "C177 1.10"}, "bader_charges_e": {"Co87": 0.09, "Co90": 0.17, "Co91": 0.19, "Co95": 0.22, "Co96": 0.17, "C175": -0.43, "C176": -0.47, "C177": 0.05, "H188": -0.34, "H189": -0.01}, "moments_muB": {"cell": 198.2, "Co87": 1.77, "Co90": 1.79, "Co91": 1.63, "Co95": 1.67, "Co96": 1.78, "C175": -0.01, "C176": -0.01, "C177": 0.0, "H188": 0.0, "H189": 0.0}, "work_function_eV": 3.28, "dipole_e_Å": 1.52, "other_bonds_since_the_reactants": "Co86–H188 and Co109–H188 formed"}, {"state": "the surface after the step", "is": "a minimum", "lengths_Å": {"H188–Co87": 1.68}, "bonded_neighbours_Å": {"Co87": "H188 1.68, 9 Co at 2.38 to 2.49", "Co90": "9 Co at 2.37 to 2.47", "Co91": "9 Co at 2.37 to 2.47", "Co95": "9 Co at 2.42 to 2.55", "Co96": "9 Co at 2.36 to 2.48", "H188": "Co87 1.68, Co109 1.72, Co86 1.75"}, "bader_charges_e": {"Co87": 0.05, "Co90": 0.0, "Co91": 0.0, "Co95": 0.07, "Co96": 0.02, "H188": -0.34}, "moments_muB": {"cell": 198.35, "Co87": 1.72, "Co90": 1.86, "Co91": 1.84, "Co95": 1.79, "Co96": 1.88, "H188": 0.0}, "work_function_eV": 3.42, "cell's_moment_by_method_muB": {"r²SCAN+rVV10": 198.4, "rev-vdW-DF2": 179.7, "optB88-vdW": 178.7, "RPBE": 182.6}, "dipole_e_Å": 1.41, "other_bonds_since_the_reactants": "Co86–H188 and Co109–H188 formed"}, {"state": "the leaving gas", "is": "a molecule of C₆H₁₀", "lengths_Å": {"H189–C177": 1.09}, "bonded_neighbours_Å": {"C175": "C176 1.21, C174 1.45", "C176": "C175 1.21, C177 1.45", "C177": "H184 1.09, H189 1.09, C176 1.45, C178 1.53", "H189": "C177 1.09"}, "bader_charges_e": {"C175": -0.21, "C176": -0.21, "C177": 0.15, "H189": 0.01}, "homo_lumo_gap_eV": {"r²SCAN+rVV10": 5.93}}, {"state": "the settled product", "bonded_neighbours_Å": {"Co87": "H188 1.75, 9 Co at 2.40 to 2.47", "Co90": "H188 1.73, 9 Co at 2.40 to 2.48", "Co91": "9 Co at 2.37 to 2.47", "Co95": "9 Co at 2.43 to 2.54", "Co96": "9 Co at 2.36 to 2.48", "H188": "Co90 1.73, Co87 1.75, Co86 1.77"}, "bader_charges_e": {"Co87": 0.07, "Co90": 0.08, "Co91": 0.01, "Co95": 0.07, "Co96": 0.02, "H188": -0.38}, "moments_muB": {"cell": 198.39, "Co87": 1.78, "Co90": 1.79, "Co91": 1.86, "Co95": 1.8, "Co96": 1.88, "H188": 0.0}, "work_function_eV": 3.42, "dipole_e_Å": 1.41}], "vibrations_at_its_top": {"method": "r²SCAN+rVV10, harmonic, with imaginary wavenumbers written as negative", "moving_atoms": "C6H11", "zero_point_energy_less_the_reactants_eV": 0.1, "wavenumbers_per_cm": [3119, 3107, 3101, 3083, 3078, 3065, 3019, 3002, 2997, 1774, 1500, 1492, 1482, 1468, 1463, 1446, 1385, 1380, 1322, 1302, 1282, 1270, 1133, 1121, 1079, 1073, 1064, 1051, 1004, 968, 902, 880, 776, 760, 718, 559, 512, 442, 406, 374, 291, 274, 259, 239, 228, 221, 196, 146, 120, 100, -992]}, "positions_Å": {"the saddle": "Co86 -2.76 4.29 11.97; Co87 -2.32 6.77 11.92; Co90 -0.46 5.12 12.14; Co91 -0.03 7.59 12.04; Co95 1.90 5.89 11.96; Co96 2.29 8.27 12.04; Co109 -4.57 5.95 12.09; C173 1.73 7.11 16.13; C174 2.29 7.50 14.77; C175 1.50 7.15 13.53; C176 0.47 6.24 13.46; C177 -0.35 5.33 14.23; C178 -1.46 5.91 15.07; H179 0.81 7.65 16.36; H180 2.45 7.34 16.91; H181 1.51 6.04 16.18; H182 3.27 7.03 14.64; H183 2.51 8.57 14.75; H184 0.19 4.51 14.71; H185 -1.93 6.76 14.57; H186 -1.06 6.26 16.03; H187 -2.24 5.18 15.29; H188 -3.17 5.70 12.92; H189 -1.18 4.33 13.27", "the surface after the step": "Co86 -2.74 4.30 11.98; Co87 -2.28 6.74 11.97; Co90 -0.45 5.11 11.94; Co91 0.01 7.52 11.96; Co95 1.88 5.95 12.06; Co96 2.31 8.34 11.95; Co109 -4.55 5.94 12.14; H188 -3.08 5.68 13.00"}, "notes_on_the_results": {"doubts": ["At the path's start H188–H189 parted already. No saddle was located for that, and one may lie higher."]}}], "notes_on_the_results": {"doubts": ["The layer is crowded, in that its weakest molecule gains 1.4 eV less than a lone one in r²SCAN+rVV10. Any one molecule's loss can relieve that, so a fast loss may only thin the layer."]}, "run_times": ["r²SCAN+rVV10 relaxation in our DFT code, with the learned potential PET-OMat choosing the steps, 9 runs (173 to 189 atoms): 690 to 3,245 s each on 32 vCPUs (AMD EPYC, Intel Xeon).", "r²SCAN+rVV10 single point in our DFT code, with a search for lower electronic states, 15 runs (173 to 189 atoms): 394 to 2,086 s each on 32 vCPUs (AMD EPYC, Intel Xeon).", "r²SCAN+rVV10 relaxation of a molecule in our DFT code, with the learned potential PET-MAD choosing the steps, 3 runs (2 to 16 atoms): 15 to 56 s each on 8 vCPUs (AMD EPYC, Intel Xeon).", "r²SCAN+rVV10 single point of a molecule in our DFT code, with a search for lower electronic states, 3 runs (2 to 16 atoms): 15 to 83 s each on 8 vCPUs (AMD EPYC, Intel Xeon).", "search for the step's paths with the learned potential PET-OMat and D3(BJ) (189 atoms): 4,333 s on 32 vCPUs (Intel Xeon).", "r²SCAN+rVV10 search for saddles and their ends in our DFT code, with the learned potential PET-OMat choosing the steps, 6 runs (189 atoms): 4,560 to 19,342 s each on 32 vCPUs (AMD EPYC, Intel Xeon).", "anneals by molecular dynamics, and relaxations with a learned potential, and not DFT, 2 runs (173 atoms): 40 to 60 s each on one shared H100.", "rev-vdW-DF2 single point in our DFT code, with a search for lower electronic states, 4 runs (173 to 189 atoms): 233 to 372 s each on 32 vCPUs (AMD EPYC, Intel Xeon).", "optB88-vdW single point in our DFT code, with a search for lower electronic states, 4 runs (173 to 189 atoms): 295 to 1,018 s each on 32 vCPUs (AMD EPYC, Intel Xeon).", "RPBE single point in our DFT code, with a search for lower electronic states, 4 runs (173 to 189 atoms): 231 to 400 s each on 32 vCPUs (AMD EPYC, Intel Xeon).", "rev-vdW-DF2 single point of a molecule in our DFT code, with a search for lower electronic states, 3 runs (2 to 16 atoms): 9 to 56 s each on 8 vCPUs (AMD EPYC, Intel Xeon).", "optB88-vdW single point of a molecule in our DFT code, with a search for lower electronic states, 3 runs (2 to 16 atoms): 10 to 60 s each on 8 vCPUs (AMD EPYC, Intel Xeon).", "RPBE single point of a molecule in our DFT code, with a search for lower electronic states, 3 runs (2 to 16 atoms): 5 to 31 s each on 8 vCPUs (AMD EPYC, Intel Xeon).", "rev-vdW-DF2 single points on 4 structures in our DFT code, with a search for lower electronic states, 2 runs (189 atoms): 1,276 to 4,195 s each on 32 vCPUs (AMD EPYC, Intel Xeon).", "optB88-vdW single points on 4 structures in our DFT code, with a search for lower electronic states, 2 runs (189 atoms): 1,323 to 3,372 s each on 32 vCPUs (Intel Xeon).", "RPBE single points on 4 structures in our DFT code, with a search for lower electronic states, 2 runs (189 atoms): 959 to 2,871 s each on 32 vCPUs (AMD EPYC, Intel Xeon).", "r²SCAN+rVV10 force constants by finite differences in our DFT code, 8 runs (173 to 189 atoms): 1,238 to 6,983 s each on 32 vCPUs (AMD EPYC, Intel Xeon).", "r²SCAN+rVV10 force constants by finite differences in our DFT code, 2 runs (2 to 16 atoms): 29 to 452 s each on 8 vCPUs (AMD EPYC)."]}